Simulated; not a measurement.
{"formula": "Pr5Tl3", "space_group": "I4/mcm", "property": "orbital make-up of the electronic states", "method": {"name": "r²SCAN, with Löwdin's projections of the states", "program": "our DFT code", "known_error": "In our tests on 61 crystals, our DFT code and VASP agreed within 0.05 eV on a centre and 1 point on a share nine times in ten, but another choice of orbitals often changes a share by 10 to 60% of itself, and typically moves a centre by 0.1 eV, or by 0.3 for an early metal's d and 0.7 for a metal's p."}, "notes": ["Our DFT code projects the states on free atoms' orbitals, made orthogonal by Löwdin's method, and our own script averages over energy, so counts and shares are approximate.", "A shell's centre is the mean energy of the middle 80% of its filled states, over all its element's atoms, and its marks are the means around their 10% and 90% points. Its count includes its share of the bonds, so a formally empty shell has one too.", "Energies are from the Fermi level, and states are counted down to −17 eV. A shell may have gaps between its marks, so its centre is a mean and needn't be a level. Weight in a distant band can pull a mark far out, and the centre too.", "Densities of states are of both spins, and are converged to about 5%, except beside narrow peaks and in dips. Those at the Fermi level are averaged over about 0.1 eV, so beside a steep edge they take in its tail.", "The rest of the states lies in shells that aren't named, such as most elements' outer s, or in no orbital, as between the atoms. Most metals' empty p shells aren't projected on, so their neighbours' counts and shares take in part of that weight.", "The d shell of Pr is wide enough to take in part of the neighbours' states, so its weight in the filled states and at the Fermi level can be too high.", "These states are calculated without spin–orbit coupling, which would split Tl 6p.", "The remaining notes are on the crystal's structure and ground state.", "Pr is calculated as trivalent, with its 4f electrons held in the core, so their moment and levels are left out. Its PAW file is pslibrary's, regenerated with an added f projector that was set by agreement with VASP.", "The ground state's values with spin–orbit coupling are our DFT code's without it, plus the changes that VASP finds in r²SCAN, since our DFT code can't add it with our PAW files that hold 4f electrons in the core."], "caution": "The crystal's structure or ground state is in some doubt; see the notes after the results.", "structure": {"cell": {"a": 12.682, "c": 6.351}, "sites": [["Pr", "4b", 0, 0.5, 0.25], ["Pr", "16k", 0.0865, 0.2172, 0], ["Tl", "4a", 0, 0, 0.25], ["Tl", "8h", 0.1599, 0.6599, 0]], "relaxed_in": "r²SCAN", "starting_structure": "a calculated one from the Materials Project"}, "values": {"filled_shells": {"Pr 5d": {"electrons_per_atom": 2.1, "centre_eV": -1.22, "lower_mark_eV": -4.9, "upper_mark_eV": -0.3}, "Tl 6s": {"electrons_per_atom": 1.3, "centre_eV": -6.56, "lower_mark_eV": -7.4, "upper_mark_eV": -5.0}, "Tl 6p": {"electrons_per_atom": 2.3, "centre_eV": -1.25, "lower_mark_eV": -2.8, "upper_mark_eV": -0.4}}, "states_at_the_fermi_level_per_eV_per_atom": 0.69, "mean_states_per_eV_per_atom_in_ranges_from_the_fermi_level": {"−1.5 to 0 eV": 1.06, "−0.3 to 0 eV": 0.72, "0 to 0.3 eV": 0.89, "0 to 1.5 eV": 0.96}, "shares_at_the_fermi_level_percent": {"Pr 5d": 72, "Tl 6p": 22, "Tl 6s": 1, "the rest": 6}, "states_at_the_fermi_level_per_eV_per_atom_of_its_element": {"Pr 5d": 0.8, "Tl 6s": 0.017, "Tl 6p": 0.4}}, "ground_state": {"method": "r²SCAN", "program": "our DFT code", "energy_above_hull_meV_per_atom": 0, "magnetic_order_without_4f_moments": "ferrimagnetic", "kind_of_order_is_decided_in_this_method": false}, "notes_on_the_results": {"notes": ["Within 1.5 eV of the Fermi level the density of states, per eV and atom and averaged over about 0.1 eV, is highest (1.69) at −0.75 eV. It stays above half of that from −1.23 to −0.33 eV. Within 1.5 eV of the Fermi level it is lowest (0.57) at the lower end of that range.", "The remaining notes are on the crystal's structure and ground state.", "The magnetic order is undecided, since the lowest states are too close to rank with confidence. DFT often gives a metal weak moments, outside its 4f shells, that the real one lacks, so this one's may not be real."]}, "run_times": {"this_property": ["Our DFT code, r²SCAN single point with density of states, 2 runs (16 atoms, 6×6×6 k-mesh, 12×12×12 k-mesh for the density of states, spin-polarised): 4.5 to 4.6 min each on 16 vCPUs (AMD EPYC)."]}}